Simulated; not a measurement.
{"formula": "Tl2UF7", "space_group": "C2/c", "property": "magnetic ground state among collinear orders", "method": {"name": "r²SCAN+U (U = 1 eV on uranium)", "program": "dft", "known_error": "On oxides and halides of Ce and uranium we have tested it on only two measured magnets, which are too few to give its error."}, "notes": ["The moments are spins alone, and a site's is that within a sphere whose radius is about 0.4 of its atom's shortest bond.", "The values with spin–orbit coupling rest on a further run, with no atom moved and the spins started along c. All the others leave it out. A small change in an actinide's spin doesn't show that the coupling matters little.", "The moments on uranium are the spins alone, without the orbital moment, which opposes the spin and is usually as large or larger. The real moments on uranium, and their order, may be quite different, or they may vanish.", "In our tests on UO₂, CeO₂ and CeF₃, the gap in r²SCAN+U was about 1 to 3 eV too narrow (against the measured gaps in Chen and Kaltsoyannis, J. Phys. Chem. C 126, 11426, 2022; Lukens et al., Chemical Science, 2023; and Itoh et al., Journal of Luminescence, 2009).", "With spin–orbit coupling a gap in r²SCAN+U is usually too narrow, so it needn't be nearer the real one than the gap without."], "caution": "Some of these results are doubtful; see the notes after them.", "structure": {"cell": {"a": 14.136, "b": 7.324, "c": 8.923, "beta": 129.04}, "sites": [["Tl", "8f", 0.173, 0.062, 0.2647], ["U", "4e", 0, 0.5718, 0.25], ["F", "4e", 0, 0.8647, 0.25], ["F", "8f", 0.078, 0.3715, 0.0413], ["F", "8f", 0.113, 0.3224, 0.4044], ["F", "8f", 0.171, 0.3671, 0.8251]], "relaxed_in": "r²SCAN+U (U = 1 eV on uranium)", "starting_structure": "a calculated one from the Alexandria database"}, "values": {"magnetic_order": "antiferromagnetic", "kind_of_order_is_decided_in_this_method": false, "net_moment_μB_per_formula_unit": 0.0, "site_moments_μB": {"U": [0.87, -0.87]}, "with_spin_orbit": {"sizes_of_spin_moments_μB": {"U": 0.79}}, "without_it_on_the_same_k_points": {"sizes_of_spin_moments_μB": {"U": 0.87}}, "list_of_orders": [{"order": "the ground state's order (spins opposed in all of the U–U pairs at 4.58 Å and all at 6.08 Å)", "energy_meV_per_magnetic_atom": -0.1}, {"order": "spins opposed in all of the U–U pairs at 4.58 Å and half at 6.08 Å", "energy_meV_per_magnetic_atom": -0.1}, {"order": "spins opposed in half of the U–U pairs at 4.58 Å and half at 6.08 Å", "energy_meV_per_magnetic_atom": -0.1}, {"order": "spins opposed in all of the U–U pairs at 4.58 Å and none at 6.08 Å", "energy_meV_per_magnetic_atom": -0.1}, {"order": "parallel spins", "energy_meV_per_magnetic_atom": 0}]}, "ground_state": {"method": "r²SCAN+U", "program": "dft", "energy_above_hull_meV_per_atom": 0}, "notes_on_the_results": {"notes": ["By their coarse meshes of k-points, the list's energies can be several meV off.", "The lowest orders that were compared lie within 1 meV per magnetic atom of each other, so in this method the crystal would order only below about 10 K, if at all, unless other pairs of spins couple more strongly.", "The crystal's relaxation moved far from the starting structure.", "The magnetic order is undecided, since the lowest states are too close to rank with confidence. One of them has a net moment of 1.0 μB per formula unit, and the values are for another. Spins are opposed in all of the U–U pairs at 4.58 Å and in all at 6.08 Å. The spins form alternating (001) layers, 3.5 Å apart.", "This is the lowest state found from 15 collinear starts. The list's distances and energies, per U, are from rougher runs with fewer k-points, on the structure relaxed from parallel spins. With the full k-points, and relaxed only where that promised a gain, this state lies 0.1 meV per U below parallel spins. Relaxing this order promised next to no gain, so its structure is the one to which the parallel start relaxed. The gap depends on the order: in r²SCAN+U and on the same k-points, another state, with a net moment of 1.0 μB per formula unit, has a gap that is 0.08 eV narrower. The list leaves out further states, from 0.0 up.", "The electrons with a U may settle in several states, and this is the lowest that a search found in this cell."]}}